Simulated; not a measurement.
{"formula": "Ca3Pt2Zn4", "space_group": "C2/m", "property": "orbital make-up of the electronic states", "method": {"name": "r²SCAN, with Löwdin's projections of the states", "program": "our DFT code", "known_error": "In our tests on 61 crystals, our DFT code and VASP agreed within 0.05 eV on a centre and 1 point on a share nine times in ten, but another choice of orbitals often changes a share by 10 to 60% of itself, and typically moves a centre by 0.1 eV, or by 0.3 for an early metal's d and 0.7 for a metal's p."}, "notes": ["Our DFT code projects the states on free atoms' orbitals, made orthogonal by Löwdin's method, and our own script averages over energy, so counts and shares are approximate.", "A shell's centre is the mean energy of the middle 80% of its filled states, over all its element's atoms, and its marks are the means around their 10% and 90% points. Its count includes its share of the bonds, so a formally empty shell has one too.", "In our tests against measurement (in arXiv:1505.05245 and arXiv:2007.11150), r²SCAN put the d states of Zn and Cd 1.6 to 3.2 eV too high.", "Energies are from the Fermi level, and states are counted down to −12 eV, or −17 for Zn 3d. A shell may have gaps between its marks, so its centre is a mean and needn't be a level. Weight in a distant band can pull a mark far out, and the centre too.", "Densities of states are of both spins, and are converged to about 5%, except beside narrow peaks and in dips. Those at the Fermi level are averaged over about 0.1 eV, so beside a steep edge they take in its tail.", "The empty d shell of Ca is projected on for the shares, and not for the counts.", "The d shell of Ca is wide enough to take in part of the neighbours' states, so its weight at the Fermi level can be too high.", "These states are calculated without spin–orbit coupling, which would split Pt 5d."], "caution": "Some of these results are doubtful; see the notes after them.", "values": {"filled_shells": {"Pt 5d": {"electrons_per_atom": 9.5, "centre_eV": -3.06, "lower_mark_eV": -4.5, "upper_mark_eV": -2.2}, "Zn 3d": {"electrons_per_atom": 10.0, "centre_eV": -7.38, "lower_mark_eV": -7.8, "upper_mark_eV": -7.1}}, "states_at_the_fermi_level_per_eV_per_atom": 0.46, "mean_states_per_eV_per_atom_in_ranges_from_the_fermi_level": {"−1.5 to 0 eV": 0.36, "−0.3 to 0 eV": 0.47, "0 to 0.3 eV": 0.48, "0 to 1.5 eV": 0.5}, "shares_at_the_fermi_level_percent": {"Ca 3d": 31, "Pt 5d": 8, "Zn 3d": 1, "the rest": 60}, "states_at_the_fermi_level_per_eV_per_atom_of_its_element": {"Ca 3d": 0.43, "Pt 5d": 0.17, "Zn 3d": 0.007}}, "structure": {"cell": {"a": 10.613, "b": 4.25, "c": 9.064, "beta": 113.64}, "sites": [["Ca", "2a", 0, 0, 0], ["Ca", "4i", 0.3676, 0, 0.3106], ["Pt", "4i", 0.3518, 0, 0.7111], ["Zn", "4i", 0.1317, 0, 0.4348], ["Zn", "4i", 0.2799, 0, 0.944]], "relaxed_in": "r²SCAN", "starting_structure": "a calculated one from the Alexandria database"}, "ground_state": {"method": "r²SCAN", "program": "our DFT code", "energy_above_hull_meV_per_atom": 73, "magnetic_order": "none"}, "notes_on_the_results": {"notes": ["Within 1.5 eV of the Fermi level the density of states, per eV and atom and averaged over about 0.1 eV, is highest (0.56) at +0.40 eV. Within 1.5 eV of the Fermi level it is lowest (0.31) at −0.95 eV.", "The rest of the states lies in shells that aren't named, such as most elements' outer s, or in no orbital, as between the atoms. At the Fermi level it is so large that the named shells are a poor description. Most metals' empty p shells aren't projected on, so their neighbours' counts and shares take in part of that weight."]}, "run_times": {"this_property": ["Our DFT code, r²SCAN single point with density of states, 2 runs (9 atoms, 10×10×10 k-mesh, 17×17×17 k-mesh for the density of states): 72 to 80 s each on 16 vCPUs (AMD EPYC).", "Of these, the runs added for the analysis of the shells (methods run: r²SCAN) used 21 vCPU-minutes.", "Of these, the runs added for the analysis of the Fermi level (methods run: r²SCAN) used 19 vCPU-minutes.", "A calculation may also rest on runs that weren't added for it."]}}